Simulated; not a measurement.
{"formula": "C6H14F2MoN2O4", "space_group": "C2/c", "property": "refractive index and optical absorption", "method": {"name": "r²SCAN+rVV10 by independent particles, moved to HSE06's gap, without excitons, local fields, phonons or spin–orbit coupling", "program": "dft", "known_error": "In our tests on three crystals of molecules or rare-gas atoms the refractive index was 6 to 9% too high, partly because their relaxed cells are denser than the measured ones."}, "notes": ["The onsets rest on HSE06's gap, which is too narrow in such crystals, and leave out excitons, which lower a real edge and so take back much of that error, or reverse it. In our two tests, that gap lay 0.3 and 0.4 eV above the measured edge of absorption.", "The remaining notes are on the crystal's structure and ground state.", "In a crystal of molecules, the gap in r²SCAN+rVV10 was typically 35 to 45% narrower than by G₀W₀ in our tests."], "structure": {"cell": {"a": 12.026, "b": 7.845, "c": 11.356, "beta": 100.54}, "sites": [["N", "8f", 0.1314, 0.0902, 0.0301], ["H", "8f", 0.076, 0.3371, 0.0169], ["H", "8f", 0.1245, 0.2148, 0.1916], ["H", "8f", 0.0919, 0.0075, 0.6887], ["H", "8f", 0.1503, 0.1728, 0.5318], ["H", "8f", 0.1005, 0.0834, 0.3882], ["H", "8f", 0.2336, 0.0609, 0.1989], ["H", "8f", 0.255, 0.4376, 0.5442], ["Mo", "4e", 0, 0.5473, 0.25], ["C", "8f", 0.0955, 0.2258, 0.9661], ["C", "8f", 0.1461, 0.0902, 0.1601], ["C", "8f", 0.1586, 0.0665, 0.4726], ["O", "8f", 0.0814, 0.4145, 0.3487], ["O", "8f", 0.0834, 0.2289, 0.8537], ["F", "8f", 0.1092, 0.3981, 0.654]], "relaxed_in": "r²SCAN+rVV10", "starting_structure": "a measured one from the Crystallography Open Database"}, "values": {"refractive_index_at_long_wavelengths": 1.67, "electronic_permittivity": 2.8, "refractive_index_at_589_nm": 1.7, "refractive_index_at_589_nm_by_polarisation": {"at 19° from a": 1.58, "along b": 1.7, "at 30° from c": 1.82}, "birefringence_at_long_wavelengths": 0.211, "birefringence_at_589_nm": 0.234, "abbe_number": 32, "onset_of_direct_absorption_at_1_per_μm_eV": 4.39, "onset_above_band_gap_eV": 0.03, "onset_of_direct_absorption_at_10_per_μm_eV": 4.74, "direct_absorption_at_589_nm_per_μm": 0, "efficiency_of_an_ideal_solar_cell_0.5_μm_thick_by_direct_absorption_percent": 0.0}, "ground_state": {"method": "r²SCAN+rVV10", "program": "dft", "energy_above_hull_meV_per_atom": 162, "magnetic_order": "none"}, "notes_on_the_results": {"notes": ["Every transition is moved up by 1.04 eV, which makes the least direct gap 4.36 eV, as in HSE06. That is also its band gap.", "The transition across r²SCAN+rVV10's least direct gap, at Γ, is weak: its Kane energy 2|p|²/m is 0.04 eV, as a mean over polarisations. The first transition at that point whose mean Kane energy is 1 eV or more lies 2.04 eV higher.", "The polarisations' onsets lie close together: their spread, from where one reaches 1 per μm to where all do, is 0.07 eV.", "Up to 11 eV, the mean ε₂, smoothed by 0.1 eV, has 6 peaks, of which the lowest in energy and the most prominent are 0.92 at 5.0 eV, 1.8 at 5.8 eV, 5.5 at 6.6 eV and 3.7 at 9.7 eV.", "The remaining notes are on the crystal's structure and ground state.", "Its volume ends 6% smaller than in the measured structure from which it began. The calculation leaves out thermal and zero-point expansion."]}, "run_times": {"this_property": ["HSE06 single point with band energies (58 atoms, 16 k-points, bands at 4 k-points): 28 s on 16 vCPUs (AMD EPYC).", "r²SCAN+rVV10 single point with independent-particle optics (58 atoms, 36 k-points, 243 bands, k·p interpolation between the k-points): 46 s on 16 vCPUs (Intel Xeon).", "r²SCAN+rVV10 single point with independent-particle optics (58 atoms, 36 k-points, 1 k-point for the optics, 90 empty bands): 21 s on 16 vCPUs (AMD EPYC).", "Together these used 25 vCPU-minutes."]}}